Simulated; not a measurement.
{"formula": "Cu4SnP10", "space_group": "R3m", "property": "surface energy and band edges", "of": {"face": "(0 1 -1 2)", "terminations": ["CuP2, with Cu2P2 at 1.30 Å beneath it as cut", "Sn, with CuP2 at 0.57 Å beneath it as cut"]}, "method": {"name": "r²SCAN on a slab, with HSE06 for the band edges that are marked so", "program": "dft", "known_error": "We haven't tested such a face's values against measurement."}, "notes": ["The surface stress is rough: in our test on one face of a metal, it went from 0.8 to 1.9 N/m with the mesh and the thickness.", "The cut breaks 5.7 Cu–P (2.24 to 2.26 Å), 3.8 Cu–Sn (2.93 Å), 3.8 P–P (2.18 Å) and 1.9 Sn–P (2.74 Å) bonds per nm², for the two new faces together.", "The slab's two sides differ, so its energy and stress are their means, and any pair of numbers is in the order of the terminations.", "The slab is bare and stoichiometric. A learned potential (PET-OMat) chose its cut and starting positions, from which r²SCAN relaxed it, with its middle held. A reconstruction may have been missed.", "The values leave out spin–orbit coupling."], "caution": "Some of these results are doubtful; see the notes after them.", "values": {"mean_surface_energy_J_per_m2": 1.03, "ionisation_energy_eV": null, "electron_affinity_eV": null, "mean_tensile_surface_stress_averaged_over_directions_N_per_m": 0.0, "outer_atoms_move_out_from_slab_middle_A": [{"P": {"least": -0.11, "greatest": 0.14}, "Cu": -0.31}, {"Sn": -0.15}]}, "structure": {"cell": {"a": 7.276, "c": 17.762}, "sites": [["Cu", "3a", 0, 0, 0], ["Cu", "9b", 0.1632, 0.8368, 0.2067], ["Sn", "3a", 0, 0, 0.4279], ["P", "3a", 0, 0, 0.873], ["P", "9b", 0.1631, 0.8369, 0.832], ["P", "9b", 0.1647, 0.8353, 0.7092], ["P", "9b", 0.1713, 0.8287, 0.3326]], "relaxed_in": "r²SCAN", "starting_structure": "a calculated one from the Materials Project", "slab": {"atoms": 45, "thickness_A": 15.4, "surface_cell": {"a": 7.26, "b": 7.28, "gamma": 90.0}}}, "ground_state": {"method": "r²SCAN", "program": "dft", "energy_above_hull_meV_per_atom": 0, "magnetic_order": "none"}, "notes_on_the_results": {"notes": ["Once relaxed, the slab seems to have an electric field inside, which tilts its levels from one face to the other. So its levels are unreliable, and aren't given as values.", "Relaxing forms new Cu–P bonds of 2.21 Å in place of severed ones.", "The slab has no gap, because its faces have states of their own or charge passes between them. Moments or a larger reconstruction could open a gap and lower the energy.", "Another cut of this face gives 1.01 J/m², as the mean of its two sides.", "The remaining notes are on the crystal's structure and ground state.", "At its size, the gap in r²SCAN is typically 20 to 40% too narrow, by our tests, and can be under half the real one."]}, "run_times": {"this_property": ["The learned potential PET-OMat, first guess at the structure, which DFT may not use (15 atoms): 8 s on 4 vCPUs (AMD EPYC).", "The learned potential PET-OMat, screening and relaxations of candidate slabs, 5 runs (at most 128 atoms): from 46 s (1 face) to 7.6 min (12 faces) on 16 vCPUs, summing to 14 min.", "r²SCAN single point, 35 runs: from 16 s (45 atoms, 16 k-points, cell with vacuum) to 24 min (180 atoms, 20 k-points, cell with vacuum) on 16 vCPUs, summing to 1.8 h.", "r²SCAN single point, 7 runs: from 16 s (15 atoms, 96 k-points) to 3.2 min (15 atoms, 864 k-points) on 4 vCPUs, summing to 6.8 min.", "r²SCAN relaxation in a fixed cell, 15 runs (cell with vacuum): from 45 s (30 atoms, 25 k-points, 5 steps) to 16 min (180 atoms, 9 k-points, 10 steps) on 16 vCPUs (AMD EPYC), summing to 53 min.", "HSE06 single point with band energies (15 atoms, 4×4×4 k-mesh, bands at 2 k-points): 54 s on 16 vCPUs (AMD EPYC).", "r²SCAN single point with band energies (15 atoms, 4×4×4 k-mesh, bands at 1 k-point): 14 s on 4 vCPUs (AMD EPYC).", "r²SCAN single point with band energies, 3 runs (cell with vacuum): from 4.5 min (75 atoms, 48 k-points, bands at 17 k-points) to 23 min (180 atoms, 20 k-points, bands at 14 k-points) on 16 vCPUs (AMD EPYC), summing to 33 min.", "HSE06 single point, 4 runs (cell with vacuum): from 12 min (30 atoms, 9 k-points) to 1.8 h (60 atoms, 6 k-points) on 16 vCPUs (AMD EPYC), summing to 3.7 h.", "HSE06 single point, out of memory (120 atoms, 4 k-points, cell with vacuum): 21 s on 16 vCPUs (AMD EPYC).", "Together these used 115 vCPU-hours.", "These runs were for 7 cuts of its faces together."]}}